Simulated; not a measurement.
{"formula": "MnTiS3", "space_group": "R-3", "property": "infrared spectrum", "method": {"name": "r²SCAN, from the harmonic vibrations at Γ and the Born charges, with those charges from Berry phases, and with the electronic permittivity in HSE06", "program": "dft", "known_error": "In our tests of r²SCAN on 200 measured infrared and Raman lines of 41 crystals, half of the frequencies were within 1.6% and nine in ten within 7%, soft ones worst, but no intensity was compared with a measurement; none of those tests was on a magnet."}, "notes": ["In our tests HSE06's electronic permittivity was 5% below the measured one in MnO, and 7 to 25% below PBEsol+U's in four oxides.", "By symmetry, the optical modes are 5Ag + 5Eg, seen in Raman spectra alone; and 4Au + 4Eu, seen in infrared spectra alone.", "Only a few kinds of bond are examined in naming a mode's motion, so it may also stretch others.", "The lines are at their harmonic, transverse frequencies. Stability away from Γ wasn't calculated. Intensities are areas, averaged over directions and for a mole of the formula as it's written. A relative one has the largest as 100, and is null where symmetry forbids the line. Brackets give the direction of the field that is absorbed. Only the main shares of the kinetic energy are given.", "The remaining notes are on the crystal's structure and ground state.", "r²SCAN can choose the wrong magnetic order, or give one to a crystal that really has none."], "caution": "The crystal's structure or ground state is in some doubt; see the notes after the results.", "values": {"infrared_active_lines": 8, "strongest_line_cm-1": 244, "its_intensity_km_per_mol": 2550, "total_intensity_km_per_mol": 6629, "highest_polar_longitudinal_frequency_cm-1": 403, "lines": [{"frequency_cm-1": 107, "symmetry": "Eg", "relative_intensity": null, "raman_active": true, "kinetic_energy": "Mn 70%, Ti 21%"}, {"frequency_cm-1": 111, "symmetry": "Ag", "relative_intensity": null, "raman_active": true, "kinetic_energy": "Ti 68%, Mn 23%"}, {"frequency_cm-1": 127, "symmetry": "Ag", "relative_intensity": null, "raman_active": true, "kinetic_energy": "Mn 62%, Ti 25%"}, {"frequency_cm-1": 151, "symmetry": "Eu (⊥ c)", "relative_intensity": 24, "raman_active": false, "kinetic_energy": "Ti 43%, Mn 36%, S 21%"}, {"frequency_cm-1": 151, "symmetry": "Eg", "relative_intensity": null, "raman_active": true, "kinetic_energy": "S 96%"}, {"frequency_cm-1": 152, "symmetry": "Au (∥ c)", "relative_intensity": 23, "raman_active": false, "kinetic_energy": "S 52%, Mn 47%", "motion": "stretches Mn–S"}, {"frequency_cm-1": 178, "symmetry": "Eu (⊥ c)", "relative_intensity": 55, "raman_active": false, "kinetic_energy": "S 57%, Mn 30%", "motion": "stretches Mn–S and Ti–S"}, {"frequency_cm-1": 213, "symmetry": "Ag", "relative_intensity": null, "raman_active": true, "kinetic_energy": "S 88%"}, {"frequency_cm-1": 219, "symmetry": "Au (∥ c)", "relative_intensity": 8, "raman_active": false, "kinetic_energy": "S 71%, Mn 20%", "motion": "stretches Mn–S"}, {"frequency_cm-1": 228, "symmetry": "Eg", "relative_intensity": null, "raman_active": true, "kinetic_energy": "Ti 62%, Mn 27%"}, {"frequency_cm-1": 244, "symmetry": "Eu (⊥ c)", "relative_intensity": 100, "raman_active": false, "kinetic_energy": "S 82%, Ti 16%", "motion": "stretches Ti–S"}, {"frequency_cm-1": 248, "symmetry": "Eg", "relative_intensity": null, "raman_active": true, "kinetic_energy": "S 99%", "motion": "stretches Ti–S and Mn–S"}, {"frequency_cm-1": 285, "symmetry": "Ag", "relative_intensity": null, "raman_active": true, "kinetic_energy": "S 92%", "motion": "stretches Ti–S and Mn–S"}, {"frequency_cm-1": 287, "symmetry": "Eu (⊥ c)", "relative_intensity": 15, "raman_active": false, "kinetic_energy": "S 92%", "motion": "stretches Mn–S and Ti–S"}, {"frequency_cm-1": 321, "symmetry": "Au (∥ c)", "relative_intensity": 32, "raman_active": false, "kinetic_energy": "Ti 65%, S 29%", "motion": "stretches Ti–S"}, {"frequency_cm-1": 335, "symmetry": "Au (∥ c)", "relative_intensity": 3, "raman_active": false, "kinetic_energy": "S 99%", "motion": "stretches Ti–S"}, {"frequency_cm-1": 338, "symmetry": "Eg", "relative_intensity": null, "raman_active": true, "kinetic_energy": "S 84%", "motion": "stretches Ti–S"}, {"frequency_cm-1": 345, "symmetry": "Ag", "relative_intensity": null, "raman_active": true, "kinetic_energy": "S 99%", "motion": "stretches Mn–S and Ti–S"}]}, "structure": {"cell": {"a": 6.135, "c": 17.016}, "sites": [["Mn", "6c", 0, 0, 0.153], ["Ti", "6c", 0, 0, 0.3417], ["S", "18f", -0.0126, 0.3104, 0.7482]], "relaxed_in": "r²SCAN", "starting_structure": "a calculated one from the Alexandria database"}, "ground_state": {"method": "r²SCAN", "program": "dft", "energy_above_hull_meV_per_atom": 37, "magnetic_order": "antiferromagnetic"}, "notes_on_the_results": {"notes": ["The Born charges, as means over directions and each element's atoms, are 3.08 for Mn, 6.58 for Ti and −3.22 for S. A line's dipole needn't follow from the mean Born charges, since their principal values run from 2.66 to 3.91 for Mn, from 4.82 to 7.46 for Ti and from −4.76 to −1.40 for S.", "The remaining notes are on the crystal's structure and ground state.", "Without a U, the gap in r²SCAN of a compound with moments on an open d shell can be several times too narrow."]}, "run_times": {"this_property": ["r²SCAN finite-difference Γ-point phonons with their ground state (10 atoms, 6×6×6 k-mesh, spin-polarised): 4.2 min on 16 vCPUs (AMD EPYC).", "r²SCAN single point with Berry-phase polarisation (10 atoms, 6×6×6 k-mesh, spin-polarised): 19 s on 4 vCPUs (AMD EPYC).", "r²SCAN single point with Berry-phase polarisation, 10 runs (10 atoms, 6×6×6 k-mesh, spin-polarised): 12 to 59 s each on 16 vCPUs, summing to 3.8 min.", "HSE06 single point (10 atoms, 50 k-points, spin-polarised): 79 s on 16 vCPUs (Intel Xeon).", "HSE06 DFPT permittivity and Born charges with their ground state (10 atoms, 50 k-points, further k-points of its own for the field's response, spin-polarised): 8.2 min on 32 vCPUs (Intel Xeon).", "Together these used 6.8 vCPU-hours."]}}